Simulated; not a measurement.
{"series": "β-Hydride elimination from Et in InEtZ2, in the gas", "what_changes": "the ligand Z, which stays", "about": "These values are gathered from the members' own records, and the series may have further members that aren't given here. A pair of members is compared in the methods that have both. The methods disagree on it if two put it in opposite orders, each by more than any stated margin, and it's otherwise too close to tell if one is within that margin. Signs are counted likewise. A percentage is null where the mean size is within the margin. Agreement between methods doesn't show that they're right.", "quantities": [{"quantity": "the reaction's enthalpy at 298 K, in kJ/mol", "methods_and_checks": ["Single points, in Gaussian bases, on PBE0-D3(BJ) structures, with shared vibrational and spin–orbit terms. CCSD(T) is in a triple-zeta basis, with MP2's correction to quadruple zeta. A member may never have been made. The check that follows covers only the members that are marked as within it. On 16 measured enthalpies of reductive elimination (of H2, CH4, SiH4 or a halogen, mostly from groups 13 and 14), ωB97M-V is off by a mean of 11 kJ/mol (3.7%), and passes the marks that were set beforehand."], "members": [{"member": "InH2Et (Z = H)", "ωB97M-V": 97.6, "PBE0-D3(BJ)": 111.8, "r²SCAN-D4": 103.7, "ωB97M(2)": 100.8, "CCSD(T)": 97.9}, {"member": "InMe2Et (Z = Me)", "ωB97M-V": 97.1, "PBE0-D3(BJ)": 110.9, "r²SCAN-D4": 102.7, "ωB97M(2)": 100.3, "CCSD(T)": 97.8}, {"member": "InEt3 (Z = Et)", "ωB97M-V": 96.5, "PBE0-D3(BJ)": 110.3, "r²SCAN-D4": 102.1, "ωB97M(2)": 99.9, "CCSD(T)": 97.3}, {"member": "InEtCl2 (Z = Cl)", "ωB97M-V": 111.6, "PBE0-D3(BJ)": 127.3, "r²SCAN-D4": 119.5, "ωB97M(2)": 115.7, "CCSD(T)": 113.1}], "agreement": {"margin": 4.0, "all methods": {"on_each_member's_sign": {"agree": 4, "disagree": 0}, "on_each_pair's_order": {"agree": 3, "disagree": 0, "too_close_to_tell": 3}}, "PBE0-D3(BJ) against ωB97M-V": {"on_each_member's_sign": {"agree": 4, "disagree": 0}, "on_each_pair's_order": {"agree": 3, "disagree": 0, "too_close_to_tell": 3}, "mean_difference": 14.4, "mean_absolute_difference_as_percent_of_the_mean_size": 14.3, "mean_absolute_difference_in_changes_between_members_as_percent_of_their_mean_size": 13.3}, "r²SCAN-D4 against ωB97M-V": {"on_each_member's_sign": {"agree": 4, "disagree": 0}, "on_each_pair's_order": {"agree": 3, "disagree": 0, "too_close_to_tell": 3}, "mean_difference": 6.3, "mean_absolute_difference_as_percent_of_the_mean_size": 6.3, "mean_absolute_difference_in_changes_between_members_as_percent_of_their_mean_size": 16.2}, "ωB97M(2) against ωB97M-V": {"on_each_member's_sign": {"agree": 4, "disagree": 0}, "on_each_pair's_order": {"agree": 3, "disagree": 0, "too_close_to_tell": 3}, "mean_difference": 3.48, "mean_absolute_difference_as_percent_of_the_mean_size": 3.5, "mean_absolute_difference_in_changes_between_members_as_percent_of_their_mean_size": 6.3}, "CCSD(T) against ωB97M-V": {"on_each_member's_sign": {"agree": 4, "disagree": 0}, "on_each_pair's_order": {"agree": 3, "disagree": 0, "too_close_to_tell": 3}, "mean_difference": 0.825, "mean_absolute_difference_as_percent_of_the_mean_size": 0.8, "mean_absolute_difference_in_changes_between_members_as_percent_of_their_mean_size": 8.1}}}, {"quantity": "the saddle point's enthalpy over the separate reactants at 298 K, in kJ/mol", "methods_and_checks": ["Single points, in Gaussian bases, on PBE0-D3(BJ) structures, with shared vibrational and spin–orbit terms. CCSD(T) is in a triple-zeta basis, with MP2's correction to quadruple zeta. A member may never have been made. The check that follows covers only the members that are marked as within it. A check on 9 measured activation energies (of β-hydride elimination from alkyls of B, Al and Ga, and of the decay of SiH4, Si2H6 and GeH4) missed its marks, as only 5 gave a saddle in PBE0. With ωB97M-V added for such saddles, 9 of the same cases give one, and ωB97M-V is off by a mean of 10 kJ/mol (6.3%), and most on Si2H6, whose saddle lies under its products. Its changes between like molecules are 83% off, and too few are clear for a verdict."], "members": [{"member": "InH2Et (Z = H)", "ωB97M-V": 145.9, "PBE0-D3(BJ)": 141.5, "r²SCAN-D4": 127.9, "ωB97M(2)": 146.6, "CCSD(T)": 145.8}, {"member": "InMe2Et (Z = Me)", "ωB97M-V": 151.3, "PBE0-D3(BJ)": 146.9, "r²SCAN-D4": 132.9, "ωB97M(2)": 151.8, "CCSD(T)": 150.7}, {"member": "InEt3 (Z = Et)", "ωB97M-V": 141.5, "PBE0-D3(BJ)": 137.7, "r²SCAN-D4": 122.8, "ωB97M(2)": 142.1, "CCSD(T)": 140.1}, {"member": "InEtCl2 (Z = Cl)", "ωB97M-V": 204.3, "PBE0-D3(BJ)": 204.5, "r²SCAN-D4": 195.8, "ωB97M(2)": 206.5, "CCSD(T)": 208.1}], "agreement": {"margin": 4.0, "all methods": {"on_each_member's_sign": {"agree": 4, "disagree": 0}, "on_each_pair's_order": {"agree": 5, "disagree": 0, "too_close_to_tell": 1}}, "PBE0-D3(BJ) against ωB97M-V": {"on_each_member's_sign": {"agree": 4, "disagree": 0}, "on_each_pair's_order": {"agree": 5, "disagree": 0, "too_close_to_tell": 1}, "mean_difference": -3.1, "mean_absolute_difference_as_percent_of_the_mean_size": 2.0, "mean_absolute_difference_in_changes_between_members_as_percent_of_their_mean_size": 7.4}, "r²SCAN-D4 against ωB97M-V": {"on_each_member's_sign": {"agree": 4, "disagree": 0}, "on_each_pair's_order": {"agree": 6, "disagree": 0}, "mean_difference": -15.9, "mean_absolute_difference_as_percent_of_the_mean_size": 9.9, "mean_absolute_difference_in_changes_between_members_as_percent_of_their_mean_size": 16.0}, "ωB97M(2) against ωB97M-V": {"on_each_member's_sign": {"agree": 4, "disagree": 0}, "on_each_pair's_order": {"agree": 6, "disagree": 0}, "mean_difference": 1.0, "mean_absolute_difference_as_percent_of_the_mean_size": 0.6, "mean_absolute_difference_in_changes_between_members_as_percent_of_their_mean_size": 2.7}, "CCSD(T) against ωB97M-V": {"on_each_member's_sign": {"agree": 4, "disagree": 0}, "on_each_pair's_order": {"agree": 6, "disagree": 0}, "mean_difference": 0.425, "mean_absolute_difference_as_percent_of_the_mean_size": 0.9, "mean_absolute_difference_in_changes_between_members_as_percent_of_their_mean_size": 8.3}}}]}